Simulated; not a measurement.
{"formula": "Y2NiB4O10", "space_group": "P2_1/c", "property": "refractive index and optical absorption", "method": {"name": "r²SCAN+U by independent particles, moved to HSE06's gap, without excitons, local fields, phonons or spin–orbit coupling", "program": "dft", "known_error": "We have no test on magnets, and in our tests on 54 other crystals with direct gaps over 1.2 eV, it missed the refractive index measured below the gap by 3% on average."}, "notes": ["In a magnet one shift for all transitions is crude, and those within an ion's own shell, which colour many such crystals, are missing.", "The onsets share the error of HSE06's gap. In our tests on 44 magnetic insulators of 3d metals, HSE06 missed the measured gap, mostly an edge of absorption, by 0.7 eV on average, and was usually too wide.", "Coordinates of k are in the reciprocal axes of the conventional cell.", "The remaining notes are on the crystal's structure and ground state.", "In our tests on oxides of divalent Mn or Ni, the gap in r²SCAN with a U was mostly too narrow, by up to 1.8 eV.", "r²SCAN+U can choose the wrong magnetic order, or give one to a crystal that really has none."], "caution": "The crystal's structure or ground state is in some doubt; see the notes after the results.", "values": {"refractive_index_at_long_wavelengths": 1.82, "electronic_permittivity": 3.31, "refractive_index_at_589_nm": 1.84, "refractive_index_at_589_nm_by_polarisation": {"along b": 1.82, "at 40° from c": 1.83, "at 41° from a": 1.86}, "birefringence_at_long_wavelengths": 0.035, "birefringence_at_589_nm": 0.037, "abbe_number": 68, "onset_of_direct_absorption_at_1_per_μm_eV": 5.71, "onset_above_band_gap_eV": 0.46, "onset_of_direct_absorption_at_10_per_μm_eV": 6.19, "direct_absorption_at_589_nm_per_μm": 0, "efficiency_of_an_ideal_solar_cell_0.5_μm_thick_by_direct_absorption_percent": 0.0}, "structure": {"cell": {"a": 4.516, "b": 7.241, "c": 9.372, "beta": 91.37}, "sites": [["Y", "4e", 0.0041, 0.1011, 0.6653], ["Ni", "2a", 0, 0, 0], ["B", "4e", 0.4639, 0.0966, 0.1601], ["B", "4e", 0.4716, 0.7363, 0.0856], ["O", "4e", 0.2236, 0.5964, 0.3344], ["O", "4e", 0.2509, 0.6095, 0.0401], ["O", "4e", 0.3222, 0.5913, 0.6423], ["O", "4e", 0.3285, 0.1714, 0.2939], ["O", "4e", 0.3326, 0.2061, 0.0362]], "relaxed_in": "r²SCAN+U (U = 2.4 eV on Ni)", "starting_structure": "a guess, made by putting other elements into another crystal's structure, and relaxing or resizing it with learned potentials"}, "ground_state": {"method": "r²SCAN+U", "program": "dft", "energy_above_hull_meV_per_atom": 0, "magnetic_order": "ferromagnetic", "kind_of_order_is_decided_in_this_method": false}, "notes_on_the_results": {"notes": ["Every transition is moved up by 1.33 eV, which makes the least direct gap 5.68 eV, as in HSE06. The band gap in HSE06 is 5.25 eV, and without a phonon or the flip of a spin nothing is absorbed between the two.", "The transition across r²SCAN+U's least direct gap, at a point near k = (0.28, 0, 0.28), is weak: its Kane energy 2|p|²/m is 0.11 eV, as a mean over polarisations. That is summed over the 2 transitions within about 0.03 eV of the lowest. The first transition at that point whose mean Kane energy is 1 eV or more lies 2.73 eV higher.", "Some polarisation reaches 1 per μm at 5.69 eV, and at 6.06 eV all of them do, a spread of 0.36 eV. The first polarisation lies nearly perpendicular to the bc plane and the last at 21° from c, 75° apart. In between, the strongest absorption falls back to 0.31 per μm, at 5.90 eV.", "Up to 13 eV, the mean ε₂, smoothed by 0.1 eV, has peaks of 0.72 at 6.3 eV and 4.7 at 11.4 eV.", "The remaining notes are on the crystal's structure and ground state.", "The magnetic order is undecided, since the lowest states are too close to rank with confidence.", "The gap depends on the order: in r²SCAN+U and on the same k-points, another state, with opposed spins and no net moment, has a gap that is 0.09 eV wider."]}, "run_times": {"this_property": ["HSE06 single point with band energies (34 atoms, 16 k-points, bands at 6 k-points, spin-polarised): 42 s on 16 vCPUs (AMD EPYC).", "r²SCAN+U single point with independent-particle optics (34 atoms, 120 k-points, 30-point k-mesh for the optics, 222 bands, k·p interpolation between the k-points, spin-polarised): 57 s on 16 vCPUs (AMD EPYC).", "r²SCAN+U single point with independent-particle optics (34 atoms, 120 k-points, 1 k-point for the optics, 81 empty bands, spin-polarised): 81 s on 16 vCPUs (AMD EPYC).", "Together these used 48 vCPU-minutes."]}}